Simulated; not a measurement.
{"formula": "Sc2RhAl3", "space_group": "P6_3/mmc", "property": "orbital make-up of the electronic states", "method": {"name": "r²SCAN, with Löwdin's projections of the states", "program": "our DFT code", "known_error": "In our tests on 61 crystals, our DFT code and VASP agreed within 0.05 eV on a centre and 1 point on a share nine times in ten, but another choice of orbitals often changes a share by 10 to 60% of itself, and typically moves a centre by 0.1 eV, or by 0.3 for an early metal's d and 0.7 for a metal's p."}, "notes": ["Our DFT code projects the states on free atoms' orbitals, made orthogonal by Löwdin's method, and our own script averages over energy, so counts and shares are approximate.", "A shell's centre is the mean energy of the middle 80% of its filled states, over all its element's atoms, and its marks are the means around their 10% and 90% points. Its count includes its share of the bonds, so a formally empty shell has one too.", "Energies are from the Fermi level, and states are counted down to −12 eV, or −17 for Sc 3d and Al 3p. A shell may have gaps between its marks, so its centre is a mean and needn't be a level. Weight in a distant band can pull a mark far out, and the centre too.", "Densities of states are of both spins, and are converged to about 5%, except beside narrow peaks and in dips. Those at the Fermi level are averaged over about 0.1 eV, so beside a steep edge they take in its tail.", "The rest of the states lies in shells that aren't named, such as most elements' outer s, or in no orbital, as between the atoms. Most metals' empty p shells aren't projected on, so their neighbours' counts and shares take in part of that weight.", "The d shell of Sc is wide enough to take in part of the neighbours' states, so its weight in the filled states and at the Fermi level can be too high."], "caution": "The crystal's structure or ground state is in some doubt; see the notes after the results.", "values": {"filled_shells": {"Sc 3d": {"electrons_per_atom": 1.8, "centre_eV": -1.77, "lower_mark_eV": -4.7, "upper_mark_eV": -0.2}, "Rh 4d": {"electrons_per_atom": 8.4, "centre_eV": -2.92, "lower_mark_eV": -4.4, "upper_mark_eV": -1.5}, "Al 3p": {"electrons_per_atom": 2.5, "centre_eV": -3.19, "lower_mark_eV": -6.9, "upper_mark_eV": -0.7}}, "states_at_the_fermi_level_per_eV_per_atom": 0.31, "mean_states_per_eV_per_atom_in_ranges_from_the_fermi_level": {"−1.5 to 0 eV": 0.57, "−0.3 to 0 eV": 0.51, "0 to 0.3 eV": 0.42, "0 to 1.5 eV": 0.69}, "shares_at_the_fermi_level_percent": {"Sc 3d": 56, "Al 3p": 19, "Rh 4d": 13, "the rest": 13}, "states_at_the_fermi_level_per_eV_per_atom_of_its_element": {"Sc 3d": 0.52, "Rh 4d": 0.24, "Al 3p": 0.12}}, "structure": {"cell": {"a": 5.311, "c": 8.417}, "sites": [["Sc", "4f", "1/3", "2/3", 0.0571], ["Rh", "2a", 0, 0, 0], ["Al", "6h", 0.8338, 0.6676, 0.25]], "relaxed_in": "r²SCAN", "starting_structure": "a calculated one from the Open Quantum Materials Database"}, "ground_state": {"method": "r²SCAN", "program": "our DFT code", "energy_above_hull_meV_per_atom": 0, "magnetic_order": "ferromagnetic"}, "notes_on_the_results": {"notes": ["Within 1.5 eV of the Fermi level the density of states, per eV and atom and averaged over about 0.1 eV, is highest (1.17) at +0.45 eV. It stays above half of that from +0.23 to +0.97 eV. Within 1.5 eV of the Fermi level it is lowest (0.31) at the Fermi level.", "The remaining notes are on the crystal's structure and ground state.", "DFT often gives a metal weak moments that the real one lacks, so this one's may not be real."]}, "run_times": {"this_property": ["Our DFT code, r²SCAN single point with density of states (12 atoms, 320 k-points, 1,568-point k-mesh for the density of states, spin-polarised): 25 s on 16 vCPUs (AMD EPYC)."]}}